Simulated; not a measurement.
{"defect": "a vacancy of O", "passivant": "N", "place": "0.6 Å into the amorphous SiO₂ from interface 1, monoclinic HfO₂(001) under amorphous SiO₂", "stack": "monoclinic HfO₂(001) on amorphous SiO₂", "series": ["the passivants of one O vacancy (at O266, a vacancy of O) in a stack of monoclinic HfO₂(001) on amorphous SiO₂, by the passivant", "N at the O vacancy of amorphous SiO₂ in a stack of monoclinic HfO₂(001) on amorphous SiO₂, by its depth at interface 1, monoclinic HfO₂(001) under amorphous SiO₂"], "model": "The clean cell has 267 atoms and is 11.5 × 11.6 Å in the plane. It repeats 13 Å of monoclinic HfO₂ and 14 Å of amorphous SiO₂, with no vacuum. The periodic stack has 13 Å of monoclinic HfO₂(001), at its own lattice, and 14 Å of amorphous SiO₂, with two abrupt interfaces and no hydrogen. The glass was melted and quenched between the crystal's faces, with springs to keep the crystal whole, on the learned potential NEP89, and then annealed on the learned potential PET-MAD, while a restraint kept the layers from polarising along the normal. This one was chosen from 8 that r²SCAN relaxed, by their energies, gaps, built-in fields and odd coordinations. r²SCAN aged it by keeping whichever of 377 local disturbances lowered it, and relaxed its atoms and its period. It is one model of many possible local structures.", "method": "Plane-wave PAW DFT in our DFT code, with waves that fade out about a cutoff of 510 eV and end at 561, the one k-point (¼, ¼, ¼) and 0.01 eV of Gaussian smearing. The meta-GGA r²SCAN and the screened hybrid HSE06 each relaxed all the atoms, at a fixed lattice. The learned potential PET-MAD, which knows no charge, relaxed 40 starts of the bare defect and 90 with the passivant, and proposed their forms. Rough neutral single points, and then the relaxed states' orbitals, suggested which charges could be stable with the Fermi level between about -0.5 and 6.9 eV on HSE06's scale below. No charge past ±4 was tried, nor past ±2 in a cell that differs from the clean one only by an O atom or an added H. This case is an exception, as its search went on to +5. r²SCAN relaxed the likeliest forms, and any that were built by rule, with the charge +2, +1, 0, −1 or −2 when bare and +5, +4, +3, +2, +1, 0, −1, −2 or −3 with the passivant. In each charge that the bare defect or the passivated one held, it also relaxed any new form among the lowest two that another learned potential found from those forms and 32 or more distortions. For the bare and the passivated defect that search had two rounds, whose starts and forms are counted together, repeats included. The second had more and other distortions, and handed up to twice as many forms to r²SCAN. There were also starts with the guest bonded to nearby O atoms, as nitrite, sulfite or selenite, and with any H of its own as a proton beside it. HSE06 relaxed the lowest of them, and further starts. Each charge's lowest state was then solved again with a free spin and a search for lower electronic states. A charge counts only if it stays at the defect, and its periodic images are removed by this study's own solution of Komsa and Pasquarello's model for layered dielectrics. The single points are only of the charges that HSE06 holds. So small a cell can't show a shallow level. A layer's band edges are calculated apart, in the same functional on a k-mesh, and lined up by the potential at its inner atoms. They are the bulk material's, and lack a thin layer's confinement, though a monolayer's are those of the lone sheet. A crystal's have r²SCAN's shift from spin–orbit coupling, which nothing else has, and a glass's lie in the tails of its bands. No energy has vibrations or temperature.", "known_errors": "Against 10 measured activation energies of H₂'s reaction with dangling bonds and of the H's loss, with zero-point terms, HSE06 was 0.35 eV off on average (16% of their size). That missed our marks, but beat predicting no change between like cases. The others' mean misses were: HISS 0.36 eV (17%), r²SCAN 0.39 eV (18%). At the Si and Ge of a channel, its barriers counted from H₂ in the gas were on average 0.33 eV too low (21%), and its energies to free an H atom 0.48 eV too high (18%). Some of the measured barriers count from H₂ dissolved in the oxide, which could move that first error by 0.1 eV (6%) either way. Those are all in Si, SiGe, SiC or SiO₂, and no other material's, passivant's or step's energy was checked. r²SCAN's anharmonic X–H stretches were on average 2.6% from 12 measured ones, some of them on free surfaces. That failed our check, as it did no better between like cases than predicting no change. Against 10 measured levels of dangling bonds at Si and SiC under SiO₂, HSE06 was 0.58 eV off on average (28% of the gap). That failed our check, as it did no better between like cases than predicting no change. On Si its +1/0 levels were on average 0.31 eV too low (28%), and its 0/−1 levels 0.13 eV too high (12%). On SiC those of a C adatom over a second-layer C, which may not be the measured centre, were 2.01 eV too high (62%). Against 46 measured levels of main-group defects in bulk crystals, placed in the middle of such stacks' channels, HSE06 gave a value for 43, and was 0.13 eV off on average (7% of the gap). That missed our marks, but beat predicting no change between like cases. Against 24 measured levels of transition metals placed likewise, HSE06 was 0.18 eV off on average (13% of the gap). That passed our check. Against 9 measured levels in insulators, which are less surely assigned, HSE06 gave a value for 7, and was 0.54 eV off on average (8% of the insulator's calculated gap), mostly too low. That missed our marks, but beat predicting no change between like cases. Against 36 measured valence offsets at insulators, HSE06 was 0.73 eV off on average (36% of their size), mostly too low. That missed our marks, but beat predicting no change between like cases. HSE06's isotropic hyperfine couplings were a median of 22% from 9 measured ones. That missed our marks, but beat predicting no change between like cases. This stack's HSE06 barrier for holes from monoclinic HfO₂ into amorphous SiO₂, as a mean over its interfaces, is 0.44 eV (43%) under the median of 2 laboratories' measurements. A 4×4 k-mesh moved r²SCAN's formation energies of seven defects by up to 0.03 eV (about 1%) in a stack on Si that is 12 Å wide, and a Si vacancy's by 0.18 eV (about 5%) in one of 11 Å. The search for forms had one round unless the method says two, and it can miss a lower one, above all in a glass. After one round, a harder search put some charge over 0.1 eV lower in r²SCAN in 18 of 70 random defects, by 0.55 eV on average (19% of those formation energies) and up to 1.3. After two, a third round did so in 8 of 50 others, by 0.47 eV on average (23% of those formation energies) and up to 1.0. A state with fewer than two unpaired electrons had our DFT code's light search for lower electronic states, and its standard one lowered none of 180 such states. In 139 defects, VASP's r²SCAN levels on the same structures differed by 0.02 eV on average (0.8% of the first layer's HSE06 gap). In 73 cases drawn at random, a wider search from another seed found a passivated form over 0.1 eV lower in r²SCAN for 21, by up to 3.44 eV (74% of its binding energy). In 69 cases, VASP's r²SCAN binding energy on the same structures differed by 0.03 eV on average (0.5%).", "notes": ["In HSE06's charge +5 the passivant has left the vacancy's neighbours, and bonds only to O138 and O255. That charge's energies and levels are those of the open vacancy with the passivant beside it.", "In HSE06's charge +1 the passivated vacancy has moved or spread, by the test that the bare one has. Such a charge's energies and levels include that rearrangement.", "At a level outside the gap of monoclinic HfO₂, one of the two charges would in time give its carrier to those bands. It stays at the defect here, since this thin cell's gap is wider or its own atoms hold it.", "Bare: In charge −1 the atoms ended in different forms in HSE06 and r²SCAN, so part of their difference is one of structure.", "Bare: The defect may have further levels in its own layer's wider gap, since a charge whose orbital lies in the bands of monoclinic HfO₂ can't be kept on it here.", "With the passivant: In HSE06 these atoms have left their sites in the clean stack, by up to 2.5 Å: in charge +4, +3 and +2, N268; in charge +1, N268 and O255. The energies and levels of such a charge include that rearrangement.", "With the passivant: The defect may have further levels in its own layer's wider gap, since a charge whose orbital lies in the bands of monoclinic HfO₂ can't be kept on it here.", "With the passivant: In charge +2 it lies 1.7 Å into the amorphous SiO₂ from interface 1, monoclinic HfO₂(001) under amorphous SiO₂."], "conventions": "Edges, levels and orbitals count from each functional's own valence edge of monoclinic HfO₂, where that layer comes nearest to the bare defect. A built-in field makes that edge vary with depth, which moves any energy that changes the charge. A binding energy is what it takes to remove the passivant, and a reaction energy is negative where passivation gives energy off. An energy at an edge or at mid-gap has the Fermi level there in monoclinic HfO₂, and each defect in its lowest held charge. Atoms keep their numbers in the clean stack, added ones follow those, and z runs across the layers. Each near atom is at its periodic image nearest the defect, so a bond may cross the cell's edge. An IAO charge is an atom's charge in our DFT code's intrinsic atomic orbitals.", "band_edges_eV": {"HSE06": {"monoclinic HfO₂": {"valence": 0.0, "conduction": 5.68}, "amorphous SiO₂": {"valence": -0.54, "conduction": 6.93}}, "HISS": {"monoclinic HfO₂": {"valence": 0.0, "conduction": 6.51}, "amorphous SiO₂": {"valence": -0.62, "conduction": 7.92}}, "TASK": {"monoclinic HfO₂": {"valence": 0.0, "conduction": 5.51}, "amorphous SiO₂": {"valence": -0.47, "conduction": 8.03}}, "r²SCAN": {"monoclinic HfO₂": {"valence": 0.0, "conduction": 4.58}, "amorphous SiO₂": {"valence": -0.45, "conduction": 5.92}}, "G₀W₀ from HSE06, in the bulk crystal, on HSE06's scale, with no like correction to the defect's levels": {"known_error": "G₀W₀'s edges aren't shown to be better than the hybrids'. It has no vertex terms or vibrations, its gap of Si is 1.41 eV, or 26% over the 1.12 measured at room temperature, and a start from r²SCAN made seven crystals' gaps 6 to 15% narrower.", "monoclinic HfO₂": {"valence": -0.84, "conduction": 5.76}}}, "binding_energy_eV": {"against a free N atom": {"with both in charge +2": {"HSE06": 1.5, "HISS": 1.3, "r²SCAN": 1.43}, "with both in charge +1": {"HSE06": 4.62, "HISS": 4.52, "r²SCAN": 4.62}, "with both in charge 0": {"HSE06": 4.71, "HISS": 4.75, "r²SCAN": 4.91}, "with both in charge −1": {"HSE06": 7.95, "HISS": 7.9, "r²SCAN": 8.12}, "at the valence edge": {"HSE06": 3.46, "HISS": 4.26, "r²SCAN": 2.0}, "at mid-gap": {"HSE06": 2.68, "HISS": 2.22, "r²SCAN": 3.57}, "at the conduction edge": {"HSE06": 7.95, "HISS": 7.9, "r²SCAN": 7.97}}}, "reaction_energy_at_mid-gap_eV": {"exchanging atoms with N₂ molecules": {"HSE06": 2.22, "HISS": 2.47, "r²SCAN": 1.22}, "from NH₃, giving off 3/2 H₂": {"HSE06": 3.34, "HISS": 3.7, "r²SCAN": 2.21}}, "effect on the gap of monoclinic HfO₂": {"bare, it has a deep level in the gap; with the passivant, it has a deep level in the gap, though the search didn't reach charge +6, which may be lower": ["HSE06", "TASK", "r²SCAN"], "bare, it has a deep level in the gap; with the passivant, it has a deep level in the gap, but in charge +5 the passivant has left the vacancy, though the search didn't reach charge +6, which may be lower": ["HISS"]}, "lowest_held_charges_as_the_Fermi_level_rises_through_that_gap": {"bare": {"HSE06": ["+2", "0", "−1"], "HISS": ["+2", "0", "−1"], "TASK": ["+2", "0", "−1"], "r²SCAN": ["+2", "0"]}, "passivated": {"HSE06": ["+4", "+3", "+2", "+1", "−1"], "HISS": ["+5", "+4", "+3", "+2", "+1", "−1"], "TASK": ["+4", "+3", "+2", "+1", "−1"], "r²SCAN": ["+3", "+2", "+1", "−1"]}}, "charge_transition_levels_eV": {"bare": {"+2/+1, which are never the lowest together in HSE06": {"HSE06": 4.87, "HISS": 5.56, "TASK": 4.56, "r²SCAN": 4.06}, "+2/0": {"HSE06": 4.13, "HISS": 4.78, "TASK": 3.74, "r²SCAN": 3.35}, "+1/0, which are never the lowest together in HSE06": {"HSE06": 3.39, "HISS": 4.01, "TASK": 2.92, "r²SCAN": 2.63}, "0/−1": {"HSE06": 5.54, "HISS": 6.17, "TASK": 4.99, "r²SCAN": 4.74}, "−1/−2": {"HSE06": 5.95, "HISS": 6.9, "TASK": 5.88, "r²SCAN": 5.08}}, "passivated": {"+5/+4": {"HSE06": -0.13, "HISS": 0.16, "TASK": -0.27}, "+4/+3": {"HSE06": 0.63, "HISS": 1.14, "TASK": 0.0}, "+3/+2": {"HSE06": 1.32, "HISS": 1.66, "TASK": 0.91, "r²SCAN": 0.57}, "+2/+1": {"HSE06": 1.75, "HISS": 2.34, "TASK": 1.43, "r²SCAN": 0.87}, "+1/0, which are never the lowest together in HSE06": {"HSE06": 3.3, "HISS": 3.77, "TASK": 2.36, "r²SCAN": 2.34}, "+1/−1": {"HSE06": 2.8, "HISS": 3.4, "TASK": 1.94, "r²SCAN": 1.93}, "0/−1, which are never the lowest together in HSE06": {"HSE06": 2.3, "HISS": 3.02, "TASK": 1.52, "r²SCAN": 1.53}}}, "agreement_of_the_functionals": {"spread_of_the_binding_energy_at_mid-gap": "1.35 eV, or 50% of HSE06's binding energy", "all_give_the_reaction_with_the_elements_one_sign": true}, "bare_at_mid-gap_in_HSE06": [{"charge": "+2", "net_spin_moment_mu_B": 0, "atoms": [{"atom": "Si166", "bonds_angstrom": {"O265": 1.613, "O260": 1.622, "O245": 1.633, "O138": 1.652}, "bond_angles_degrees": [94.6, 99.0, 101.4, 109.1, 119.2, 129.1], "iao_charge": 1.76, "iao_charge_in_the_clean_stack": 1.76}, {"atom": "Hf50", "bonds_angstrom": {"O130": 1.987, "O111": 2.028, "O104": 2.117, "O135": 2.12, "O133": 2.19, "O255": 2.238}, "iao_charge": 1.63, "iao_charge_in_the_clean_stack": 1.61}], "distances_across_the_defect_angstrom": {"Si166–Hf50": 4.31}, "new_bonds_angstrom": {"Si166–O245": 1.63}, "largest_move_of_a_host_atom_angstrom": {"within 5 Å": 1.0, "beyond": 0.42}, "localised_orbitals": [{"eV": 5.43, "spin": "both", "filling": 0.0, "share_on_the_near_atoms": 0.51, "largest_shares": {"Hf50": 0.24, "Hf43": 0.12, "Hf41": 0.05}}], "included_correction_for_periodic_images_eV": 0.28}], "passivated_in_HSE06": [{"charge": "+5", "net_spin_moment_mu_B": 0, "atoms": [{"atom": "N268", "bonds_angstrom": {"O138": 1.217, "O255": 1.277}, "bond_angles_degrees": [108.0], "iao_charge": 0.34}, {"atom": "Hf43", "bonds_angstrom": {"O129": 1.997, "O93": 2.004, "O108": 2.095, "O111": 2.115, "O253": 2.229, "O141": 2.312}, "iao_charge": 1.62, "iao_charge_in_the_clean_stack": 1.63}, {"atom": "O133", "bonds_angstrom": {"Si157": 1.578, "Hf50": 2.065}, "bond_angles_degrees": [135.2], "iao_charge": -0.88, "iao_charge_in_the_clean_stack": -0.87}, {"atom": "Hf47", "bonds_angstrom": {"O241": 1.897, "O129": 1.999, "O117": 2.039, "O105": 2.266, "O138": 2.347, "O265": 2.533}, "iao_charge": 1.63, "iao_charge_in_the_clean_stack": 1.64}, {"atom": "O245", "bonds_angstrom": {"Si166": 1.577, "Si155": 1.688}, "bond_angles_degrees": [123.4], "iao_charge": -0.89, "iao_charge_in_the_clean_stack": -0.86}, {"atom": "Hf50", "bonds_angstrom": {"O130": 1.948, "O111": 2.016, "O104": 2.048, "O135": 2.06, "O133": 2.065}, "iao_charge": 1.59, "iao_charge_in_the_clean_stack": 1.61}, {"atom": "O255", "bonds_angstrom": {"N268": 1.277, "Si157": 1.846, "Hf45": 2.418}, "bond_angles_degrees": [98.1, 120.4, 141.1], "iao_charge": -0.36, "iao_charge_in_the_clean_stack": -0.87}, {"atom": "O138", "bonds_angstrom": {"N268": 1.217, "Hf45": 2.347, "Hf47": 2.347}, "bond_angles_degrees": [101.4, 103.8, 147.2], "iao_charge": -0.27, "iao_charge_in_the_clean_stack": -0.86}], "new_bonds_angstrom": {"Hf2–O230": 2.7, "O138–N268": 1.22, "Si166–O245": 1.58, "O255–N268": 1.28}, "broken_bonds_angstrom": {"Hf43–O133": 3.28, "Hf47–O245": 2.99, "Hf50–O255": 3.44, "O138–Si166": 2.89}, "largest_move_of_a_host_atom_angstrom": {"within 5 Å": 1.42, "beyond": 0.62}, "localised_orbitals": [{"eV": 1.22, "spin": "both", "filling": 0.0, "share_on_the_near_atoms": 0.96, "largest_shares": {"N268": 0.49, "O138": 0.23, "O255": 0.17}}, {"eV": 3.9, "spin": "both", "filling": 0.0, "share_on_the_near_atoms": 0.72, "largest_shares": {"Si166": 0.31, "Hf47": 0.11, "O260": 0.1, "O265": 0.09}}], "included_correction_for_periodic_images_eV": 1.8}, {"charge": "+4", "net_spin_moment_mu_B": 1, "atoms": [{"atom": "N268", "bonds_angstrom": {"O138": 1.286, "O255": 1.363, "Si166": 1.955}, "bond_angles_degrees": [99.2, 104.5, 143.9], "iao_charge": 0.13}, {"atom": "Hf43", "bonds_angstrom": {"O129": 1.988, "O93": 2.017, "O108": 2.112, "O111": 2.131, "O253": 2.231, "O141": 2.304}, "iao_charge": 1.63, "iao_charge_in_the_clean_stack": 1.63}, {"atom": "O133", "bonds_angstrom": {"Si157": 1.585, "Hf50": 2.065}, "bond_angles_degrees": [125.5], "iao_charge": -0.88, "iao_charge_in_the_clean_stack": -0.87}, {"atom": "Hf47", "bonds_angstrom": {"O241": 1.912, "O129": 2.037, "O117": 2.053, "O138": 2.221, "O105": 2.256, "O265": 2.424}, "iao_charge": 1.63, "iao_charge_in_the_clean_stack": 1.64}, {"atom": "O245", "bonds_angstrom": {"Si166": 1.6, "Si155": 1.659}, "bond_angles_degrees": [124.9], "iao_charge": -0.91, "iao_charge_in_the_clean_stack": -0.86}, {"atom": "Hf50", "bonds_angstrom": {"O130": 1.951, "O111": 2.016, "O104": 2.051, "O133": 2.065, "O135": 2.067}, "iao_charge": 1.6, "iao_charge_in_the_clean_stack": 1.61}, {"atom": "O255", "bonds_angstrom": {"N268": 1.363, "Si157": 1.795, "Hf45": 2.431}, "bond_angles_degrees": [94.3, 126.4, 134.0], "iao_charge": -0.49, "iao_charge_in_the_clean_stack": -0.87}, {"atom": "O138", "bonds_angstrom": {"N268": 1.286, "Hf45": 2.22, "Hf47": 2.221}, "bond_angles_degrees": [106.8, 107.1, 133.7], "iao_charge": -0.37, "iao_charge_in_the_clean_stack": -0.86}], "new_bonds_angstrom": {"O138–N268": 1.29, "Si166–O245": 1.6, "Si166–N268": 1.95, "O255–N268": 1.36}, "broken_bonds_angstrom": {"Hf43–O133": 3.16, "Hf47–O245": 2.95, "Hf50–O255": 3.1, "O138–Si166": 2.5}, "largest_move_of_a_host_atom_angstrom": {"within 5 Å": 0.96, "beyond": 0.59}, "hirshfeld_spins": {"N268": 0.52, "O138": 0.23, "O255": 0.12}, "hyperfine_couplings_MHz": [{"atom": "N268", "isotope": "N-14", "isotropic": 57.2, "principal_values": [20.1, 21.2, 130.3]}, {"atom": "O138", "isotope": "O-17", "isotropic": -34.1, "principal_values": [-117.8, 6.6, 8.9]}, {"atom": "O255", "isotope": "O-17", "isotropic": -13.1, "principal_values": [-57.1, 7.2, 10.5]}, {"atom": "Si166", "isotope": "Si-29", "isotropic": -9.3, "principal_values": [-13.7, -7.5, -6.8]}], "localised_orbitals": [{"eV": 2.12, "spin": "down", "filling": 0.0, "share_on_the_near_atoms": 0.96, "largest_shares": {"N268": 0.49, "O138": 0.2, "O255": 0.11}}], "included_correction_for_periodic_images_eV": 1.04}, {"charge": "+3", "net_spin_moment_mu_B": 0, "atoms": [{"atom": "N268", "bonds_angstrom": {"O138": 1.398, "O255": 1.44, "Si166": 1.874, "Hf50": 2.543}, "bond_angles_degrees": [95.9, 99.1, 102.9, 107.6, 121.8, 125.0], "iao_charge": -0.16}, {"atom": "Hf43", "bonds_angstrom": {"O129": 2.004, "O93": 2.026, "O108": 2.13, "O111": 2.153, "O253": 2.248, "O141": 2.284}, "iao_charge": 1.65, "iao_charge_in_the_clean_stack": 1.63}, {"atom": "O133", "bonds_angstrom": {"Si157": 1.592, "Hf50": 2.079}, "bond_angles_degrees": [123.4], "iao_charge": -0.88, "iao_charge_in_the_clean_stack": -0.87}, {"atom": "Hf50", "bonds_angstrom": {"O130": 1.993, "O111": 2.032, "O133": 2.079, "O135": 2.091, "O104": 2.133, "N268": 2.543}, "iao_charge": 1.61, "iao_charge_in_the_clean_stack": 1.61}, {"atom": "O255", "bonds_angstrom": {"N268": 1.44, "Si157": 1.732, "Hf45": 2.437}, "bond_angles_degrees": [93.1, 116.9, 131.5], "iao_charge": -0.55, "iao_charge_in_the_clean_stack": -0.87}, {"atom": "O138", "bonds_angstrom": {"N268": 1.398, "Hf45": 2.106, "Hf47": 2.242}, "bond_angles_degrees": [106.9, 109.9, 133.1], "iao_charge": -0.5, "iao_charge_in_the_clean_stack": -0.86}, {"atom": "Si166", "bonds_angstrom": {"O260": 1.601, "O265": 1.607, "O245": 1.639, "N268": 1.874}, "bond_angles_degrees": [93.5, 99.1, 110.1, 113.1, 113.6, 125.2], "iao_charge": 1.73, "iao_charge_in_the_clean_stack": 1.76}], "new_bonds_angstrom": {"Hf50–N268": 2.54, "O138–N268": 1.4, "Si166–O245": 1.64, "Si166–N268": 1.87, "O255–N268": 1.44}, "broken_bonds_angstrom": {"Hf43–O133": 3.0, "Hf50–O255": 3.19, "O138–Si166": 2.45}, "largest_move_of_a_host_atom_angstrom": {"within 5 Å": 1.16, "beyond": 0.64}, "localised_orbitals": [{"eV": -0.73, "spin": "both", "filling": 1.0, "share_on_the_near_atoms": 0.64, "largest_shares": {"N268": 0.22, "O138": 0.17, "O255": 0.11}}], "included_correction_for_periodic_images_eV": 0.65}, {"charge": "+2", "net_spin_moment_mu_B": 1, "atoms": [{"atom": "N268", "bonds_angstrom": {"O260": 1.347, "Si166": 1.768}, "bond_angles_degrees": [116.2], "iao_charge": -0.37}, {"atom": "Hf47", "bonds_angstrom": {"O241": 1.939, "O117": 2.03, "O129": 2.058, "O138": 2.178, "O265": 2.216, "O105": 2.254}, "iao_charge": 1.6, "iao_charge_in_the_clean_stack": 1.64}, {"atom": "O245", "bonds_angstrom": {"Si166": 1.597, "Si155": 1.612}, "bond_angles_degrees": [137.0], "iao_charge": -0.91, "iao_charge_in_the_clean_stack": -0.86}, {"atom": "Si166", "bonds_angstrom": {"O245": 1.597, "O265": 1.627, "O138": 1.63, "N268": 1.768}, "bond_angles_degrees": [94.5, 103.4, 107.3, 112.1, 115.4, 120.9], "iao_charge": 1.67, "iao_charge_in_the_clean_stack": 1.76}, {"atom": "O260", "bonds_angstrom": {"N268": 1.347, "Si160": 1.687}, "bond_angles_degrees": [130.4], "iao_charge": -0.45, "iao_charge_in_the_clean_stack": -0.91}], "new_bonds_angstrom": {"Hf2–O230": 2.67, "Si166–O245": 1.6, "Si166–N268": 1.77, "O260–N268": 1.35}, "broken_bonds_angstrom": {"Hf47–O245": 3.26, "Si166–O260": 2.65}, "largest_move_of_a_host_atom_angstrom": {"within 5 Å": 0.99, "beyond": 0.83}, "hirshfeld_spins": {"N268": 0.65, "O260": 0.22}, "hyperfine_couplings_MHz": [{"atom": "O260", "isotope": "O-17", "isotropic": -40.7, "principal_values": [-118.1, -4.0, -0.2]}, {"atom": "N268", "isotope": "N-14", "isotropic": 34.6, "principal_values": [-4.5, -2.1, 110.2]}, {"atom": "Si160", "isotope": "Si-29", "isotropic": -35.0, "principal_values": [-42.7, -31.3, -30.9]}, {"atom": "Si166", "isotope": "Si-29", "isotropic": 30.2, "principal_values": [25.0, 32.5, 33.1]}], "localised_orbitals": [{"eV": -0.33, "spin": "up", "filling": 1.0, "share_on_the_near_atoms": 0.94, "largest_shares": {"N268": 0.52, "O260": 0.28}}, {"eV": -0.02, "spin": "up", "filling": 1.0, "share_on_the_near_atoms": 0.97, "largest_shares": {"N268": 0.44, "O260": 0.33}}, {"eV": 0.35, "spin": "down", "filling": 1.0, "share_on_the_near_atoms": 0.98, "largest_shares": {"N268": 0.48, "O260": 0.3}}, {"eV": 3.56, "spin": "down", "filling": 0.0, "share_on_the_near_atoms": 0.98, "largest_shares": {"N268": 0.61, "O260": 0.2}}], "included_correction_for_periodic_images_eV": 0.25}, {"charge": "+1", "net_spin_moment_mu_B": 0, "atoms": [{"atom": "N268", "bonds_angstrom": {"O133": 1.496, "Si157": 1.768, "Hf50": 2.242, "Hf45": 2.273}, "bond_angles_degrees": [67.1, 95.9, 98.4, 123.2, 126.9, 127.6], "iao_charge": -0.61}, {"atom": "Hf43", "bonds_angstrom": {"O129": 1.996, "O93": 2.071, "O111": 2.152, "O108": 2.219, "O253": 2.241, "O255": 2.288, "O141": 2.314}, "iao_charge": 1.63, "iao_charge_in_the_clean_stack": 1.63}, {"atom": "O133", "bonds_angstrom": {"N268": 1.496, "Si166": 1.706, "Hf50": 2.158}, "bond_angles_degrees": [73.2, 114.4, 134.2], "iao_charge": -0.53, "iao_charge_in_the_clean_stack": -0.87}, {"atom": "Hf45", "bonds_angstrom": {"O249": 1.953, "O124": 2.115, "O117": 2.144, "O138": 2.159, "O98": 2.179, "N268": 2.273, "O106": 2.394}, "iao_charge": 1.53, "iao_charge_in_the_clean_stack": 1.57}, {"atom": "O255", "bonds_angstrom": {"Si157": 1.632, "Hf43": 2.288, "Hf50": 2.307}, "bond_angles_degrees": [95.4, 97.6, 100.1], "iao_charge": -0.88, "iao_charge_in_the_clean_stack": -0.87}, {"atom": "Si157", "bonds_angstrom": {"O194": 1.614, "O255": 1.632, "O141": 1.632, "N268": 1.768}, "bond_angles_degrees": [94.8, 96.2, 109.0, 111.3, 117.8, 127.5], "iao_charge": 1.71, "iao_charge_in_the_clean_stack": 1.75}], "new_bonds_angstrom": {"Hf43–O255": 2.29, "Hf45–N268": 2.27, "Hf50–N268": 2.24, "O133–Si166": 1.71, "O133–N268": 1.5, "Si157–N268": 1.77}, "broken_bonds_angstrom": {"Hf43–O133": 4.53, "Hf45–O255": 4.68, "O133–Si157": 2.43}, "largest_move_of_a_host_atom_angstrom": {"within 5 Å": 2.67, "beyond": 0.12}, "localised_orbitals": [{"eV": -0.29, "spin": "both", "filling": 1.0, "share_on_the_near_atoms": 0.58, "largest_shares": {"N268": 0.27, "O124": 0.06, "O133": 0.06}}], "included_correction_for_periodic_images_eV": 0.07}, {"charge": "0", "net_spin_moment_mu_B": 1, "atoms": [{"atom": "N268", "bonds_angstrom": {"Si166": 1.689, "Hf50": 2.037}, "bond_angles_degrees": [127.4], "iao_charge": -0.74}], "new_bonds_angstrom": {"Hf50–N268": 2.04, "Si166–N268": 1.69}, "largest_move_of_a_host_atom_angstrom": {"within 5 Å": 0.14, "beyond": 0.07}, "hirshfeld_spins": {"N268": 0.72}, "hyperfine_couplings_MHz": [{"atom": "N268", "isotope": "N-14", "isotropic": 21.7, "principal_values": [-17.1, -15.5, 97.5]}, {"atom": "O255", "isotope": "O-17", "isotropic": -51.4, "principal_values": [-91.6, -31.7, -31.1]}, {"atom": "Si166", "isotope": "Si-29", "isotropic": 34.6, "principal_values": [31.4, 34.9, 37.5]}, {"atom": "Hf50", "isotope": "Hf-177", "isotropic": -19.0, "principal_values": [-20.6, -20.2, -16.1]}], "localised_orbitals": [{"eV": 0.61, "spin": "up", "filling": 1.0, "share_on_the_near_atoms": 0.85, "largest_shares": {"N268": 0.5, "O255": 0.24, "O124": 0.08}}, {"eV": 0.73, "spin": "up", "filling": 1.0, "share_on_the_near_atoms": 0.95, "largest_shares": {"N268": 0.68}}, {"eV": 1.16, "spin": "down", "filling": 1.0, "share_on_the_near_atoms": 0.96, "largest_shares": {"N268": 0.69}}, {"eV": 4.4, "spin": "down", "filling": 0.0, "share_on_the_near_atoms": 0.95, "largest_shares": {"N268": 0.64, "O255": 0.1}}], "included_correction_for_periodic_images_eV": 0.0}, {"charge": "−1", "net_spin_moment_mu_B": 0, "atoms": [{"atom": "N268", "bonds_angstrom": {"Si166": 1.673, "Si157": 1.704, "Hf50": 2.07}, "bond_angles_degrees": [96.5, 120.0, 131.6], "iao_charge": -1.11}, {"atom": "Hf50", "bonds_angstrom": {"O130": 2.036, "O111": 2.056, "O135": 2.068, "N268": 2.07, "O104": 2.183, "O133": 2.289}, "iao_charge": 1.54, "iao_charge_in_the_clean_stack": 1.61}, {"atom": "O255", "bonds_angstrom": {"Si157": 1.607, "Hf45": 2.06, "Hf49": 2.661}, "bond_angles_degrees": [103.3, 121.2, 135.4], "iao_charge": -0.89, "iao_charge_in_the_clean_stack": -0.87}, {"atom": "O141", "bonds_angstrom": {"Hf43": 1.955, "Hf49": 1.974}, "bond_angles_degrees": [115.9], "iao_charge": -0.73, "iao_charge_in_the_clean_stack": -0.86}, {"atom": "Si157", "bonds_angstrom": {"O255": 1.607, "O133": 1.644, "O194": 1.647, "N268": 1.704}, "bond_angles_degrees": [94.1, 102.9, 108.0, 108.9, 119.8, 122.5], "iao_charge": 1.68, "iao_charge_in_the_clean_stack": 1.75}], "new_bonds_angstrom": {"Hf49–O255": 2.66, "Hf50–N268": 2.07, "Si157–N268": 1.7, "Si166–N268": 1.67}, "broken_bonds_angstrom": {"Hf50–O255": 3.41, "O141–Si157": 3.05}, "largest_move_of_a_host_atom_angstrom": {"within 5 Å": 0.95, "beyond": 0.23}, "localised_orbitals": [{"eV": 0.96, "spin": "both", "filling": 1.0, "share_on_the_near_atoms": 0.89, "largest_shares": {"N268": 0.55, "O255": 0.11}}], "included_correction_for_periodic_images_eV": 0.06, "near_atoms_angstrom": {"N268": [0.16, 0.38, -0.2], "Si166": [-1.43, 0.77, 0.13], "Si157": [1.39, 1.54, 0.03], "Hf50": [1.04, -0.58, -1.81], "O260": [-1.62, 0.44, 1.73], "O265": [-2.57, -0.03, -0.69], "O133": [2.58, 0.57, -0.56], "O130": [-0.79, -1.24, -2.43], "O138": [-1.64, 2.25, -0.62], "O135": [1.91, -2.2, -0.87], "O255": [1.13, 2.74, -1.01], "O194": [1.52, 2.32, 1.47], "O142": [3.2, -1.43, 1.3], "O111": [2.15, 0.57, -3.11], "Hf41": [-2.85, -1.35, -2.16], "Si171": [3.37, -1.96, -0.18], "Hf45": [-0.48, 3.42, -2.09], "O104": [1.43, -1.91, -3.5], "Hf43": [4.05, 1.09, -2.03], "O141": [4.01, 2.74, -0.98], "Hf49": [3.13, 4.28, -1.84]}}], "higher_forms_with_the_passivant": {"charge +3": {"HSE06": [{"eV_higher": 0.16, "net_spin_moment_mu_B": 0, "new_bonds_angstrom": {"Hf50–O138": 2.19, "O138–N268": 1.4, "Si166–O245": 1.64, "Si166–N268": 1.84, "O255–N268": 1.41}, "broken_bonds_angstrom": {"Hf47–O138": 3.34, "Hf50–O255": 3.24, "O138–Si166": 2.74}}], "r²SCAN": [{"eV_higher": 0.17, "net_spin_moment_mu_B": 0, "new_bonds_angstrom": {"Hf50–O138": 2.2, "O138–N268": 1.42, "Si166–O245": 1.64, "Si166–N268": 1.84, "O255–N268": 1.43}, "broken_bonds_angstrom": {"Hf47–O138": 3.32, "Hf50–O255": 3.26, "O138–Si166": 2.75}}, {"eV_higher": 0.25, "net_spin_moment_mu_B": 0, "new_bonds_angstrom": {"O138–N268": 1.41, "Si166–O245": 1.64, "Si166–N268": 1.82, "O255–N268": 1.47}, "broken_bonds_angstrom": {"Hf45–O255": 3.17, "O138–Si166": 2.43}}, {"eV_higher": 0.31, "net_spin_moment_mu_B": 0, "new_bonds_angstrom": {"Hf45–N268": 2.33, "Hf50–O138": 2.15, "O138–N268": 1.41, "Si166–O245": 1.64, "Si166–N268": 1.82, "O255–N268": 1.42}, "broken_bonds_angstrom": {"Hf43–O133": 3.2, "Hf47–O138": 3.43, "Hf50–O255": 3.58, "O138–Si166": 2.8}}, {"eV_higher": 0.37, "net_spin_moment_mu_B": 2, "new_bonds_angstrom": {"Hf2–O230": 2.58, "Si166–O245": 1.58, "Si166–N268": 1.85, "O260–N268": 1.25}, "broken_bonds_angstrom": {"Hf47–O245": 3.43, "Si166–O260": 2.76}}, {"eV_higher": 0.75, "net_spin_moment_mu_B": 0, "new_bonds_angstrom": {"Hf50–N268": 2.22, "O130–N268": 1.28, "Si166–O245": 1.69, "Si166–N268": 1.98}, "broken_bonds_angstrom": {"Hf40–O130": 3.33}}, {"eV_higher": 1.23, "net_spin_moment_mu_B": 0, "new_bonds_angstrom": {"Hf50–N268": 2.23, "O133–N268": 1.53, "Si166–O245": 1.71, "Si166–N268": 2.22, "O255–N268": 1.47}, "broken_bonds_angstrom": {"Hf43–O133": 3.73, "Hf50–O255": 3.02}}, {"eV_higher": 1.47, "net_spin_moment_mu_B": 0, "new_bonds_angstrom": {"Hf35–O124": 2.77, "Hf49–O255": 2.25, "Hf50–N268": 2.19, "O133–N268": 1.48, "O138–N268": 1.46, "Si166–O245": 1.7, "Si166–N268": 1.92}, "broken_bonds_angstrom": {"Hf43–O133": 3.76, "Hf47–O138": 3.15, "Hf49–O141": 3.21, "Hf50–O255": 3.78}}, {"eV_higher": 1.52, "net_spin_moment_mu_B": 0, "new_bonds_angstrom": {"Hf50–N268": 2.45, "Si166–O245": 1.66, "Si166–N268": 1.84, "O265–N268": 1.3}, "broken_bonds_angstrom": {"Hf47–O245": 2.95, "Hf47–O265": 3.59}}]}, "charge +2": {"r²SCAN": [{"eV_higher": 0.2, "net_spin_moment_mu_B": 1, "new_bonds_angstrom": {"Hf50–N268": 2.15, "O130–N268": 1.4, "Si166–O245": 1.74, "Si166–N268": 1.95}, "broken_bonds_angstrom": {"Hf40–O130": 3.18}}, {"eV_higher": 0.25, "net_spin_moment_mu_B": 1, "new_bonds_angstrom": {"Hf50–N268": 2.46, "O138–N268": 1.38, "Si166–O245": 1.64, "Si166–N268": 1.8}, "broken_bonds_angstrom": {"Hf50–O255": 3.15, "O138–Si166": 2.4}}, {"eV_higher": 0.32, "net_spin_moment_mu_B": 1, "new_bonds_angstrom": {"Hf50–N268": 2.51, "O138–N268": 1.38, "Si166–O245": 1.63, "Si166–N268": 1.78}, "broken_bonds_angstrom": {"O138–Si166": 2.39}}, {"eV_higher": 0.36, "net_spin_moment_mu_B": 1, "new_bonds_angstrom": {"Hf50–N268": 2.25, "Si166–O245": 1.74, "Si166–N268": 1.94, "O255–N268": 1.43}}, {"eV_higher": 0.63, "net_spin_moment_mu_B": 1, "new_bonds_angstrom": {"Hf50–N268": 2.27, "Si166–O245": 1.71, "Si166–N268": 1.8, "O265–N268": 1.43}, "broken_bonds_angstrom": {"Hf47–O265": 3.5}}, {"eV_higher": 1.35, "net_spin_moment_mu_B": 1, "new_bonds_angstrom": {"Hf50–N268": 2.27, "Si157–N268": 1.97, "Si166–O245": 1.66, "O255–N268": 1.48}}, {"eV_higher": 1.75, "net_spin_moment_mu_B": 1, "new_bonds_angstrom": {"Hf50–N268": 2.13, "O133–N268": 1.37, "Si166–N268": 1.82}, "broken_bonds_angstrom": {"Hf43–O133": 3.6, "Hf47–O265": 2.87, "Hf50–O255": 3.66}}]}, "charge +1": {"r²SCAN": [{"eV_higher": 0.47, "net_spin_moment_mu_B": 0, "new_bonds_angstrom": {"Hf50–N268": 2.11, "Si166–N268": 1.73, "O255–N268": 1.55}}, {"eV_higher": 0.6, "net_spin_moment_mu_B": 0, "new_bonds_angstrom": {"Hf50–N268": 2.12, "Si166–O245": 1.85, "Si166–N268": 1.84, "O255–N268": 1.58}}, {"eV_higher": 0.75, "net_spin_moment_mu_B": 2, "new_bonds_angstrom": {"Hf50–N268": 2.21, "Si166–O245": 1.76, "Si166–N268": 1.85}}, {"eV_higher": 0.92, "net_spin_moment_mu_B": 0, "new_bonds_angstrom": {"Hf50–N268": 2.07, "O130–N268": 1.57, "Si166–N268": 1.74}}, {"eV_higher": 0.97, "net_spin_moment_mu_B": 0, "new_bonds_angstrom": {"Hf50–N268": 2.21, "O138–N268": 1.52, "Si166–O245": 1.68, "Si166–N268": 1.7}, "broken_bonds_angstrom": {"Hf50–O255": 3.23, "O138–Si166": 2.35}}, {"eV_higher": 1.04, "net_spin_moment_mu_B": 0, "new_bonds_angstrom": {"Si157–N268": 1.82, "Si166–N268": 1.77, "O255–N268": 1.48}, "broken_bonds_angstrom": {"Si157–O255": 2.53}}, {"eV_higher": 1.09, "net_spin_moment_mu_B": 0, "new_bonds_angstrom": {"Hf50–N268": 2.2, "O138–N268": 1.53, "Si166–O245": 1.67, "Si166–N268": 1.69}, "broken_bonds_angstrom": {"O138–Si166": 2.35}}, {"eV_higher": 1.17, "net_spin_moment_mu_B": 0, "new_bonds_angstrom": {"Si166–O245": 1.63, "Si166–N268": 1.68, "O260–N268": 1.55}, "broken_bonds_angstrom": {"Hf47–O245": 3.16, "Si166–O260": 2.52}}, {"eV_higher": 1.7, "net_spin_moment_mu_B": 0, "new_bonds_angstrom": {"Hf50–N268": 1.98, "O133–N268": 1.5, "Si166–N268": 1.71}, "broken_bonds_angstrom": {"Hf43–O133": 3.54, "Hf50–O255": 3.65}}]}, "charge 0": {"r²SCAN": [{"eV_higher": 0.23, "net_spin_moment_mu_B": 1, "new_bonds_angstrom": {"Hf50–N268": 2.27, "Si157–N268": 1.74, "Si166–N268": 1.74}, "broken_bonds_angstrom": {"O141–Si157": 2.92}}, {"eV_higher": 2.03, "net_spin_moment_mu_B": 1, "new_bonds_angstrom": {"Hf43–O255": 2.23, "Hf45–N268": 2.25, "Hf50–N268": 2.28, "O133–Si166": 1.69, "O133–N268": 1.54, "Si157–N268": 1.77}, "broken_bonds_angstrom": {"Hf43–O133": 4.41, "Hf45–O255": 4.68, "O133–Si157": 2.41}}]}, "charge −1": {"r²SCAN": [{"eV_higher": 0.41, "net_spin_moment_mu_B": 0, "new_bonds_angstrom": {"Hf50–N268": 2.14, "O133–Si171": 1.64, "O138–Si157": 1.66, "Si157–N268": 1.71, "Si166–N268": 1.71}, "broken_bonds_angstrom": {"Hf45–O138": 3.58, "Hf47–O138": 3.38, "O133–Si157": 2.71, "O141–Si157": 3.93, "Si171–O248": 2.65}}, {"eV_higher": 0.88, "net_spin_moment_mu_B": 0, "new_bonds_angstrom": {"Hf21–O81": 2.58, "Hf35–O124": 2.19, "Hf45–N268": 2.25, "Hf49–O255": 2.22, "Hf50–N268": 2.01, "Si166–N268": 1.67}, "broken_bonds_angstrom": {"Hf45–O124": 3.43, "Hf47–O105": 2.99, "Hf50–O255": 3.57}}, {"eV_higher": 0.98, "net_spin_moment_mu_B": 0, "new_bonds_angstrom": {"Hf50–N268": 1.87, "Si166–N268": 1.63}}]}}, "charges_tried_and_not_held_with_the_passivant": {"r²SCAN": {"+5": "a hole lay in the stack's own filled states, wholly or in part", "+4": "a hole lay in the stack's own filled states, wholly or in part", "−2": "an electron lay in the stack's own empty states, wholly or in part", "−3": "an electron lay in the stack's own empty states, wholly or in part"}}, "run_times": ["r²SCAN relaxation in our DFT code, 20 runs (266 to 267 atoms): 128 to 1,261 s each on 16 vCPUs (AMD EPYC, Intel Xeon).", "search of the defect's forms with the learned potential PET-MAD, 4 runs (266 to 267 atoms): 242 to 498 s each on 16 vCPUs (AMD EPYC).", "r²SCAN single point with a search for lower states in our DFT code, 6 runs (266 to 267 atoms): 174 to 442 s each on 32 vCPUs (AMD EPYC).", "r²SCAN rough single points on the proposed forms in our DFT code, 8 runs (266 to 267 atoms): 86 to 344 s each on 16 vCPUs (AMD EPYC, AMD EPYC 9755, Intel Xeon).", "relaxations with a learned potential, and not DFT, 20 runs (266 to 267 atoms): 4 to 19 s each on one shared H100.", "HSE06 relaxation in our DFT code, 9 runs (266 to 267 atoms): 391 to 1,866 s each on 32 vCPUs (AMD EPYC, Intel Xeon).", "HSE06 single point with a search for lower states in our DFT code (267 atoms): 61 s on one H200.", "HSE06 single point with a search for lower states in our DFT code, 5 runs (266 atoms): 1,911 to 4,863 s each on 32 vCPUs (AMD EPYC, AMD EPYC 9755, Intel Xeon).", "r²SCAN relaxation in our DFT code, 60 runs (267 atoms): 13 to 59 s each on one H100.", "r²SCAN single point with a search for lower states in our DFT code, 6 runs (267 atoms): 19 to 26 s each on one H100.", "HSE06 relaxation in our DFT code, 10 runs (267 atoms): 22 to 107 s each on one H100.", "HSE06 single point with a search for lower states in our DFT code, 7 runs (267 atoms): 59 to 70 s each on one H100.", "HISS single point with a search for lower states in our DFT code, 5 runs (266 atoms): 1,480 to 3,909 s each on 32 vCPUs (AMD EPYC, AMD EPYC 9755, Intel Xeon).", "HISS single point with a search for lower states in our DFT code (267 atoms): 89 s on one H200.", "TASK single point with a search for lower states in our DFT code, 5 runs (266 atoms): 205 to 548 s each on 32 vCPUs (AMD EPYC, AMD EPYC 9755, Intel Xeon).", "TASK single point with a search for lower states in our DFT code (267 atoms): 20 s on one H200.", "HISS single point with a search for lower states in our DFT code, 7 runs (267 atoms): 82 to 90 s each on one H100.", "TASK single point with a search for lower states in our DFT code, 7 runs (267 atoms): 19 to 24 s each on one H100."]}